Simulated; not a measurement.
{"title": "Selective deposition: a molecule's loss from a full layer of CF₃C₂H₄SH [3,3,3-trifluoropropanethiol] on amorphous Si₃N₄ with 4.3 NH₂ and 4.3 NH per nm², by heat", "notation": "A star marks what is bound to the surface. Where an atom or a bond is called the face's, it may be the layer's.", "scope": "Only a few sorts of loss were searched, and “the by-product” is whatever leaves the layer. The molecule's going back as it came isn't among them. A step that takes a proton of the face's was tried only for a molecule with one nearby. No other isomer of what leaves was searched.", "series": [{"series": "Selective deposition: a molecule's loss from a layer of CF₃C₂H₄SH [3,3,3-trifluoropropanethiol] on each surface, by heat", "what_changes": "the surface"}, {"series": "Selective deposition: a molecule's loss from a layer of each inhibitor on amorphous Si₃N₄ with 4.3 NH₂ and 4.3 NH per nm², by heat", "what_changes": "the inhibitor"}], "method": {"slab": "The slab was cut from a glass that learned NEP potentials quenched from the melt, and that r²SCAN+rVV10 relaxed to zero stress. Its lower part is held, and the cut bonds there are capped with H. The learned PET-MAD-S 1.6 annealed both the glass and the slab's top, and r²SCAN+rVV10 then chose among several forms. It carries a layer of C₃H₄SF₃ from CF₃C₂H₄SH, held by S–Si bonds, in place of some of the face's NH₂ (CF₃C₂H₄SH + NH₂* → C₃H₄SF₃* + NH₃), with 4 in the cell, or 3.4 per nm². Learned potentials proposed that packing, and it's full by our own criterion. For each sort of loss up to three molecules were tried, from the half that the potential finds better held (or the nearest pairs, for a disulfide), and the easiest is given. A weaker one may go sooner, and the last ones later. For this record DFT relaxed all but the 39 held atoms of the slab's 137 (Si₃₁C₁₂H₃₆N₄₂S₄F₁₂), in a periodic cell of 10.73 by 10.87 Å at 87° (1.16 nm²) that is 27.5 Å high.", "dft": "Plane-wave PAW DFT, with a cutoff of 570 eV (around which the plane waves fade out), the Γ point alone, Gaussian smearing of 0.01 eV and a dipole correction. Each gas is one molecule in a box, at the same cutoff. Structures were converged on r²SCAN+rVV10's own forces, to 0.03 eV/Å unless a doubt says otherwise, by our optimiser, in which a learned potential only chooses the next point. Each energy is then a single point with a search for lower electronic states, magnetic ones included. The values in HSE06-D3(BJ), optB88-vdW, rev-vdW-DF2 and ωB97M-V are such single points on r²SCAN+rVV10's structures, and not those methods' own minima or saddles.", "search_for_reactions": "The sorts of reaction were chosen by rule, from the molecule's groups and the face's sites. Each was searched with the potential PET-MAD (PET-MAD-S 1.6, learned from r²SCAN without spin), with D3(BJ) added, from many conformers at a few sites of each kind, by climbing from half-made bonds and by driving them. DFT followed the likeliest paths of the likeliest sorts, going by their tops and by how firmly their products are held. A product is its own path's, and a lower one may lie at another site. A saddle has a negative curvature in DFT, and was followed down on both sides. No barrier was searched for between the layer and a path's own start. A lower path, or another reaction altogether, may exist.", "warnings": "The optimiser's points go through the program's interface for dynamics, which can warn of a trajectory's energy whenever the search jumps to an unrelated structure. A real change of electronic state at a given structure shows against its single point, and is then listed as a doubt.", "states": "All of these are r²SCAN+rVV10's, unless a key names another method. An atom's number is its place in the cell, and a bonded neighbour is any atom within about 1.3 times the sum of the covalent radii, which at a saddle can be a mere contact. Energies count from the surface before the step, with any arriving gas far away. An imaginary wavenumber is from DFT's curvature along a direction that the optimiser's model gave, so its size is a lower limit. A slab's gap and edges are those of the whole thin slab at its k-points, surface states and underside included, so they aren't the material's own. Where a molecule has no bound empty level, its LUMO is a state of its box. The dipole is the whole cell's, and is positive where its positive end is on top. Lists of vibrations hold the other atoms still, and so can give a smaller imaginary one. Positions are those of the molecule and the atoms that hold it, with the vacuum along +z."}, "known_errors": ["This method's transition states missed our check against measurements: r²SCAN+rVV10 put 18 of 19, mostly of small molecules on silicon and metals, lower against the gas than experiments do, and was off by 0.38 eV on average (76% of their mean size, or 3.7 decades in a rate at 250 °C), and rev-vdW-DF2 by 0.30 eV (59%). A second check judged r²SCAN+rVV10's mean errors by pass marks that we fixed beforehand. Its measurements are mostly of small molecules, and its desorptions mostly of weakly bound ones, near 200 K. The 55 free-energy barriers to desorption from metals were 22% off, mostly too high, which passes, but is no better than guessing one value for all (rev-vdW-DF2 was 30% off, mostly too low, and misses). Without Au and Ag r²SCAN+rVV10's error is 32%, which would miss. The 31 on bare oxides and graphite were 18% off, which passes (rev-vdW-DF2 was 29% off, and misses). The 20 prefactors of desorption were 1.5 decades off, mostly too high, which only just passes, but is no better than guessing one value for all. The 16 free-energy barriers to a first reaction on metals were 26% off, mostly too low, which misses (rev-vdW-DF2 was 26% off, mostly too low, and misses). The 14 free-energy barriers to a layer's decomposition on metals were 51% off, mostly too high, which misses, and is no better than guessing one value for all (rev-vdW-DF2 was 50% off, and misses). The worst was four times too high, in a perfect layer that left its fragments no free site, and 3 more layers gave no value. The 10 chances that a precursor reacts at a collision were 4.2 decades off, too high in 8, which misses, and is no better than guessing one value for all (rev-vdW-DF2 was 4.0 decades off, too high in 8, and misses). About half of those references are our estimates from the dose that saturates a face, whereas the calculation is for its best site. The 12 chances that H₂ or CH₄ reacts at a collision with a metal were 1.6 decades off, too high in 12, which passes (rev-vdW-DF2 was 1.0 decades off, too high in 10, and passes). The 43 full layers' densities were 27% off, which misses. On metals the outcome was right for 42 of 43 molecules that react on heating, and 18 of 27 that leave whole, which misses. Another 5 of its slowest cases hadn't ended. No rate was checked for a precursor of Mo, Ru or Hf, on a native oxide, or for any precursor on a layer.", "Outside the rates, energies are electronic ones, extrapolated to no smearing, with no zero-point, thermal or entropy terms and no spin–orbit coupling. They hold for this slab and coverage, and the slab's size wasn't varied for this case.", "The layer is one small, perfect patch, and its neighbours' rearranging adds noise to every energy. A molecule beside a gap, a step or an earlier loss may go much sooner. One that has made further bonds to the face or to its neighbours, which this layer leaves out, may go much later.", "These are calculated steps on ideal slabs, and no forecast of whether or where a film grows, even where the methods agree. A rule that we built on such steps called 22 of 50 published cases of selective deposition rightly (44%), where always saying “no selectivity” gets 25.", "The Si₃N₄ slab isn't in its lowest form. The values here count from the slab as it was prepared, unless they say otherwise."], "doubts": ["This is one patch of 1.2 nm² of one glass, whose sites differ from each other and from other patches'. Its top has tetrahedra that share an edge, which may be unusually reactive.", "Some of these results are doubtful; see the notes after them."], "reactions": [{"sort": "loss of an alkene", "equation": "C₃H₄F₃S* → C₃H₃F₃ + S* + H*", "reacting_bonds": {"where_the_path's_search_began": "with a hydrogen going to an NH bonded to two Si, for the first molecule that was tried", "bonds_to_form": ["H113–N72"], "bonds_to_break": ["S111–C110", "C109–H113"]}, "outcome": "One saddle was found on the path.", "values": [{"quantity": "energy of the highest saddle, from the surface before it", "eV": {"r²SCAN+rVV10": 1.97, "HSE06-D3(BJ)": 2.13, "optB88-vdW": 1.87, "rev-vdW-DF2": 1.86, "ωB97M-V": 2.35}, "agreement": "The slab's 5 methods with dispersion agree on the sign, and span 0.49 eV, or 25% of r²SCAN+rVV10's value."}, {"quantity": "reaction energy with all the products on the surface, from the surface before it", "eV": {"r²SCAN+rVV10": 1.08, "HSE06-D3(BJ)": 1.2, "optB88-vdW": 1.01, "rev-vdW-DF2": 1.03, "ωB97M-V": 1.12}, "agreement": "The slab's 5 methods with dispersion agree on the sign, and span 0.19 eV, or 18% of r²SCAN+rVV10's value."}, {"quantity": "reaction energy with the by-product in the gas, from the surface before it", "eV": {"r²SCAN+rVV10": 1.6, "HSE06-D3(BJ)": 1.61, "optB88-vdW": 1.62, "rev-vdW-DF2": 1.46, "ωB97M-V": 1.63}, "agreement": "The slab's 5 methods with dispersion agree on the sign, and span 0.17 eV, or 11% of r²SCAN+rVV10's value."}, {"quantity": "desorption energy of the by-product, which includes the surface's relaxation afterwards, with no barrier searched for", "eV": {"r²SCAN+rVV10": 0.51, "HSE06-D3(BJ)": 0.42, "optB88-vdW": 0.6, "rev-vdW-DF2": 0.42, "ωB97M-V": 0.51}, "agreement": "The slab's 5 methods with dispersion agree on the sign, and span 0.18 eV, or 35% of r²SCAN+rVV10's value."}], "states": [{"state": "the path's start", "is": "a minimum", "energy_eV": 0.17, "lengths_Å": {"H113–N72": 2.15, "S111–C110": 1.83, "C109–H113": 1.09}}, {"state": "the saddle", "is": "a saddle", "energy_eV": 1.97, "lengths_Å": {"H113–N72": 1.15, "S111–C110": 2.22, "C109–H113": 1.66}, "angles_deg": {"C109–H113–N72": 164}, "imaginary_wavenumber_per_cm": 503, "bonded_neighbours_Å": {"N72": "H90 1.03, H113 1.15, Si69 1.82, Si59 1.83", "C109": "H112 1.09, C110 1.41, C106 1.47", "C110": "H115 1.08, H114 1.08, C109 1.41, S111 2.22", "S111": "Si71 2.06, C110 2.22", "H113": "N72 1.15"}, "bader_charges_e": {"N72": -1.8, "C109": -0.11, "C110": 0.02, "S111": -1.09, "H113": 0.45}, "gap_eV": {"r²SCAN+rVV10": 2.94, "HSE06-D3(BJ)": 3.62}, "dipole_e_Å": -1.03}, {"state": "the path's end", "is": "a minimum", "energy_eV": 1.08, "lengths_Å": {"H113–N72": 1.02, "S111–C110": 3.63, "C109–H113": 3.65}, "bonded_neighbours_Å": {"N72": "H113 1.02, H90 1.02, Si59 1.86, Si69 1.87", "C109": "H112 1.08, C110 1.32, C106 1.49", "C110": "H114 1.08, H115 1.08, C109 1.32", "S111": "Si71 2.00", "H113": "N72 1.02"}, "bader_charges_e": {"N72": -1.7, "C109": -0.02, "C110": 0.01, "S111": -1.4, "H113": 0.45}, "gap_eV": {"r²SCAN+rVV10": 3.1, "HSE06-D3(BJ)": 3.83}, "dipole_e_Å": -0.77}, {"state": "the surface after the step", "is": "a minimum", "lengths_Å": {"H113–N72": 1.02}, "bonded_neighbours_Å": {"N72": "H113 1.02, H90 1.03, Si69 1.87, Si59 1.87", "S111": "Si71 2.00", "H113": "N72 1.02"}, "bader_charges_e": {"N72": -1.7, "S111": -1.41, "H113": 0.45}, "gap_eV": {"r²SCAN+rVV10": 3.07, "HSE06-D3(BJ)": 3.8}, "band_edges_from_the_vacuum_eV": {"r²SCAN+rVV10": {"highest_filled": -5.61, "lowest_empty": -2.54}, "HSE06-D3(BJ)": {"highest_filled": -6.1, "lowest_empty": -2.3}}, "dipole_e_Å": -0.89}, {"state": "the leaving gas", "is": "a molecule of C₃H₃F₃", "bonded_neighbours_Å": {"C109": "H112 1.08, C110 1.32, C106 1.49", "C110": "H115 1.08, H114 1.08, C109 1.32"}, "bader_charges_e": {"C109": 0.0, "C110": 0.01}, "homo_lumo_gap_eV": {"r²SCAN+rVV10": 6.11, "HSE06-D3(BJ)": 7.09}}], "vibrations_at_its_top": {"method": "r²SCAN+rVV10, harmonic, with imaginary wavenumbers written as negative", "moving_atoms": "C3H5F3NS", "zero_point_energy_less_the_reactants_eV": -0.14, "wavenumbers_per_cm": [3337, 3222, 3126, 3121, 1667, 1534, 1443, 1378, 1281, 1209, 1205, 1107, 1077, 1052, 1049, 1028, 890, 872, 781, 712, 624, 608, 583, 561, 495, 478, 432, 376, 329, 287, 232, 184, 158, 112, 83, 55, 53, 24, -478]}, "positions_Å": {"the saddle": "Si59 -0.11 8.57 12.34; Si69 2.18 9.37 12.77; Si71 1.86 12.27 13.33; N72 0.89 8.68 13.86; H90 1.09 7.77 14.29; F105 0.82 7.77 16.63; C106 1.11 9.08 16.91; F107 1.13 9.16 18.27; F108 2.41 9.26 16.54; C109 0.19 9.99 16.21; C110 0.30 11.36 16.52; S111 1.52 12.77 15.31; H112 -0.82 9.60 16.09; H113 0.58 9.37 14.72; H114 0.92 11.64 17.36; H115 -0.59 11.96 16.43", "the surface after the step": "Si59 -0.12 8.58 12.32; Si69 2.22 9.40 12.73; Si71 1.84 12.26 13.41; N72 0.92 8.70 13.88; H90 1.12 7.80 14.33; S111 1.31 12.44 15.33; H113 0.65 9.40 14.57"}}], "other_sorts_that_were_searched": [{"sort": "leaving with a proton of the face's", "equation": "C₃H₄F₃S* + H* → CF₃C₂H₄SH", "outcome": "The potential ranked it behind those above, so DFT didn't follow it."}], "rates": {"about": "Rates are by transition-state theory, from each named method's energies on r²SCAN+rVV10's structures, with a value for each temperature. The spread is the range of the methods' logarithms. rev-vdW-DF2 and optB88-vdW are close kin, so their agreement shows little. Gases are ideal, with their translation, rigid rotation, symmetry number and spin. Calculated vibrations are r²SCAN+rVV10's harmonic ones, of the whole molecule and of the surface's light atoms that it engages. A small imaginary one counts as real, and any under 50 cm⁻¹ is raised to that. Every site is taken to cover 0.2 nm², to match the calculated one, to ignore its neighbours and to trap each molecule that strikes it while it's empty. Desorption follows from that by detailed balance. “At once” marks a constant over kT/h, about 10¹³ s⁻¹, where this theory fails and no spread is given. A reaction's rate is how fast an unreacted site is converted for good, if that were its only reaction. A layer's group that leaves as a molecule counts as lost only once it's in the gas. Tunnelling, other conformers and a weakly bound molecule's free gliding are left out, so the spread isn't the whole error. These are single steps on an ideal face, and not rates of growth.", "celsius": [150, 250, 350, 450], "reactions": [{"equation": "C₃H₄F₃S* → C₃H₃F₃ + S* + H*", "vibrations": "calculated", "over_its_transition_state": {"log10_prefactor_per_second_at_250_C": 13.0, "arrhenius_activation_energy_eV_at_250_C": {"r²SCAN+rVV10": 1.86, "rev-vdW-DF2": 1.74, "optB88-vdW": 1.75, "HSE06-D3(BJ)": 2.01, "ωB97M-V": 2.23}, "log10_rate_constant_per_second": {"r²SCAN+rVV10": [-9.1, -4.9, -2.0, 0.1], "rev-vdW-DF2": [-7.7, -3.8, -1.1, 0.9], "optB88-vdW": [-7.9, -3.9, -1.2, 0.8], "HSE06-D3(BJ)": [-10.9, -6.4, -3.2, -1.0], "ωB97M-V": [-13.6, -8.5, -5.0, -2.5], "spread": [5.9, 4.7, 3.9, 3.4]}}, "log10_reverse_rate_constant_per_second": {"r²SCAN+rVV10": [1.8, 3.6, 4.7, 5.6], "rev-vdW-DF2": [2.6, 4.2, 5.3, 6.1], "optB88-vdW": [2.2, 3.9, 5.0, 5.8], "HSE06-D3(BJ)": [1.3, 3.2, 4.4, 5.3], "ωB97M-V": [-2.3, 0.2, 2.0, 3.2], "spread": [4.9, 4.0, 3.3, 2.9]}, "desorption_of_its_by_product": {"log10_prefactor_per_second_at_250_C": 16.1, "arrhenius_activation_energy_eV_at_250_C": {"r²SCAN+rVV10": 0.4, "optB88-vdW": 0.49, "ωB97M-V": 0.4}, "log10_rate_constant_per_second": {"r²SCAN+rVV10": [11.3, 12.3, 12.9, "at once"], "rev-vdW-DF2": [12.4, "at once", "at once", "at once"], "optB88-vdW": [10.3, 11.4, 12.2, 12.7], "HSE06-D3(BJ)": [12.5, "at once", "at once", "at once"], "ωB97M-V": [11.3, 12.3, 12.9, "at once"], "spread": [2.2, null, null, null]}}, "log10_rate_per_site_per_second": {"r²SCAN+rVV10": [-9.1, -4.9, -2.0, 0.1], "rev-vdW-DF2": [-7.7, -3.8, -1.1, 0.9], "optB88-vdW": [-7.9, -3.9, -1.2, 0.8], "HSE06-D3(BJ)": [-10.9, -6.4, -3.2, -1.0], "ωB97M-V": [-13.6, -8.5, -5.0, -2.5], "spread": [5.9, 4.7, 3.9, 3.4]}}]}, "notes_on_the_results": {"doubts": ["The layer is crowded, in that its weakest molecule gains 0.5 eV less than a lone one in r²SCAN+rVV10. Any one molecule's loss can relieve that, so a fast loss may only thin the layer."]}, "run_times": ["r²SCAN+rVV10 relaxation, with the learned potential PET-MAD choosing the steps, 2 runs (128 to 137 atoms): 56 to 154 s each on 16 vCPUs (AMD EPYC, Intel Xeon).", "r²SCAN+rVV10 single point, with a search for lower electronic states, 5 runs (128 to 137 atoms): 50 to 86 s each on 16 vCPUs (AMD EPYC, Intel Xeon).", "search for the step's paths with the learned potential PET-MAD and D3(BJ), 2 runs (137 atoms): 4,295 to 4,778 s each on 32 vCPUs (AMD EPYC).", "r²SCAN+rVV10 search for saddles and their ends in the DFT code, with the learned potential PET-MAD choosing the steps (137 atoms): 1,757 s on 16 vCPUs (Intel Xeon).", "r²SCAN+rVV10 relaxation of a molecule in the DFT code, with the learned potential PET-MAD choosing the steps (9 atoms): 28 s on 8 vCPUs (AMD EPYC).", "r²SCAN+rVV10 single point of a molecule in the DFT code, with a search for lower electronic states (9 atoms): 43 s on 8 vCPUs (AMD EPYC).", "rev-vdW-DF2 single point of a molecule in the DFT code, with a search for lower electronic states (9 atoms): 21 s on 8 vCPUs (AMD EPYC).", "optB88-vdW single point of a molecule in the DFT code, with a search for lower electronic states (9 atoms): 22 s on 8 vCPUs (AMD EPYC).", "HSE06-D3(BJ) single point of a molecule in the DFT code, with a search for lower electronic states (9 atoms): 28 s on 8 vCPUs (AMD EPYC).", "ωB97M-V single point of a molecule in the DFT code, with a search for lower electronic states (9 atoms): 65 s on 8 vCPUs (AMD EPYC).", "rev-vdW-DF2 single point, with a search for lower electronic states (137 atoms): 39 s on 16 vCPUs (AMD EPYC).", "optB88-vdW single point, with a search for lower electronic states (137 atoms): 111 s on 16 vCPUs (Intel Xeon).", "HSE06-D3(BJ) single point, with a search for lower electronic states (137 atoms): 192 s on 16 vCPUs (AMD EPYC).", "ωB97M-V single point, with a search for lower electronic states (137 atoms): 513 s on 16 vCPUs (AMD EPYC).", "rev-vdW-DF2 single points on 3 structures in the DFT code, with a search for lower electronic states (137 atoms): 109 s on 16 vCPUs (AMD EPYC).", "optB88-vdW single points on 3 structures in the DFT code, with a search for lower electronic states (137 atoms): 250 s on 16 vCPUs (Intel Xeon).", "HSE06-D3(BJ) single points on 3 structures in the DFT code, with a search for lower electronic states (137 atoms): 729 s on 16 vCPUs (AMD EPYC).", "ωB97M-V single points on 3 structures in the DFT code, with a search for lower electronic states (137 atoms): 1,447 s on 16 vCPUs (AMD EPYC).", "r²SCAN+rVV10 force constants by finite differences in the DFT code, 4 runs (128 to 137 atoms): 179 to 1,554 s each on 16 vCPUs (AMD EPYC, Intel Xeon).", "r²SCAN+rVV10 force constants by finite differences in the DFT code (9 atoms): 581 s on 8 vCPUs (Intel Xeon)."]}